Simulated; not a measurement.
{"material": "HfO2 with Ca on 3.12% of the cation sites and compensating vacancies on 1.56% of the O sites, as a (111) film at -1% biaxial strain", "series": ["Fluorite oxides with 1 Ca on cation sites and 1 anion vacancy, in a cell of 32 formula units, as a (111) film at -1% strain: the host changes", "HfO2 with 1 X on cation sites and 1 anion vacancy, in a cell of 32 formula units, as a (111) film at -1% strain: the element X changes", "HfO2 with 1 Ca on cation sites and 1 anion vacancy, in a cell of 32 formula units, as a (111) film: the strain changes"], "method": "Plane-wave PAW DFT in our DFT code, with static nuclei, in a neutral periodic cell of 32 formula units, Hf31CaO63. Structures were searched with the learned potential PET-MAD, which also proposed the steps, and relaxed on r²SCAN+rVV10's forces at the k-point (¼, ¼, ¼). Values in r²SCAN, PBEsol and LDA are each relaxed again in that functional, on its own lattice, and HSE06's are single points on the r²SCAN+rVV10 structures. Energies, gaps and charges are taken on four k-points that include Γ, after a search for lower electronic states, which also tries spin in the main method, and in the others if the gap is narrow. A gap is between the last filled and the first empty level there, a defect's included. The smooth cutoff is centred at 570 eV, or 510 eV in HSE06. The film is a bulk cell with no surfaces, whose plane is held at this strain from the same composition's stress-free polar phase (positive is tensile). It can stretch and shear out of that plane. The polar phase's long axis is a, its polar and spacer layers alternate along b, and its polar axis is c. Space groups are those of the pure oxides. The starting state was tested for a plateau by relaxing its atoms further, towards 0.001 eV/Å, and then its cell if they moved, and any fall of over 0.5 meV per formula unit was kept. The reversed states and any minimum on a route weren't tested so. The cations are in one fixed quasi-random arrangement. Coordinations are Hoppe's effective ones, with their weighted bond lengths. The dopants' and vacancies' sites aren't searched again in the reversed state, so it can differ in energy. Uniform reversal is a climbing elastic band on which the rows of anions along c are held in step, as is the ions' net shift along a and b. The atoms are otherwise free. A barrier is its top over the starting state. That top wasn't tested for a second unstable direction, so a lower way may lie beside it. The polarisation is half the charge that a reversal moves along c, by Berry phases. Those phases, and the images' and the reversed state's energies, are at (¼, ¼, ¼). The steepest slope is the field along c at which the band's own path would run downhill throughout. Nothing is relaxed in a field, so it only estimates the intrinsic coercive field. Real films switch by nuclei and moving walls, at lower fields. The free path holds no atoms, and its barrier depends on the cell's size. It was searched with PET-MAD, on which its way between the saddles rests. The other methods have only the saddle that is highest in the main one.", "known_errors": ["The checks against measurements give mean differences, for r²SCAN+rVV10 unless another method is named. Our marks were set beforehand. A value's is in brackets, and changes between compositions or stresses have to be within 50% of their size, with 80% going the right way.", "The polarisation by the tetragonal route, against spontaneous ones inferred from Y-doped HfO2 films: 12% off on 3 values (mark 20%). This met our marks.", "That polarisation, against √3 times the remanent one of (111) HfO2 films with Ce, Y or Zr: 2.1 times as large on 5 values (mark 20%); the changes are 46% off; 2 of 2 go the right way. This missed our marks. A remanent value counts only the part of a film that is polar and switches.", "The steepest slope of a uniform reversal's energy against its polarisation, on the route where it's least, against the coercive fields along c of (111) HfO2 films with Ce, Y or Zr: 7.7 times as large on 5 values (mark 50%). This missed our marks. Films switch by nuclei and moving walls.", "Barriers have no measured values. Other dopants weren't checked, nor the effects of vacancies or strain.", "VASP's r²SCAN+rVV10 differs by 4% on 22 barriers (of 74 meV per formula unit on average).", "In undoped crystals, on 24 barriers (of 106 meV per formula unit on average), the differences from the RPA are 5% for r²SCAN+rVV10, 7% for r²SCAN, 5% for PBEsol, 9% for LDA and 12% for HSE06.", "The free path is searched twice, the second time harder, and the lower sound one is kept. ", "Our DFT code warns that the Berry phases' mesh is coarse, but 2×2×4 k-points changed 15 polarisations by 0.3% at most.", "Another quasi-random arrangement of the dopants changed 48 uniform barriers by 11% on average, and 37 meV per formula unit at most."], "doubts": ["Some of these results are doubtful; see the notes after them."], "starting_state": {"r²SCAN+rVV10": {"a_b_c_A": [5.212, 5.005, 5.047], "angles_deg": [89.2, 89.3, 89.3], "volume_per_cation_site_A3": 32.91, "by_element": {"Ca": {"coordination": 5.9, "bond_A": 2.283, "bader_charge_e": 1.57}, "Hf": {"coordination": 6.7, "bond_A": 2.122, "bader_charge_e": 2.73}, "O": {"coordination": 3.4, "bond_A": 2.123, "bader_charge_e": -1.37}}, "mean_anion_shifts_from_fluorite_A": {"tetragonal_along_a": 0.34, "polar_along_c": 0.283, "antipolar_along_c": 0.282}, "mean_stress_in_the_plane_GPa": -3.9}, "gap_eV": {"r²SCAN+rVV10": 4.06, "HSE06": 5.23}}, "uniform_reversal": {"by the tetragonal structure": {"motion": "The threefold oxygens go back through their fluorite sites, and the same layers end polar.", "barrier_meV_per_formula_unit": {"r²SCAN+rVV10": 69.9, "r²SCAN": 68.5, "PBEsol": 64.7, "LDA": 63.0, "HSE06": 62.0}, "polarisation_uC_per_cm2": {"r²SCAN+rVV10": 51.3, "r²SCAN": 49.7, "PBEsol": 51.6, "LDA": 53.8}, "steepest_slope_as_a_field_there_and_back_MV_per_cm": {"r²SCAN+rVV10": [15.1, 12.8], "r²SCAN": [14.5, 12.0], "PBEsol": [14.3, 12.0], "LDA": [14.3, 12.4]}, "reversed_state's_energy_meV_per_formula_unit": {"r²SCAN+rVV10": 20.6, "r²SCAN": 19.7, "PBEsol": 18.5, "LDA": 19.3}, "r²SCAN+rVV10": {"band": "It began as a straight one by the undistorted tetragonal structure, since a band by way of the relaxed tetragonal minimum was higher.", "polarisation_normal_to_the_film_uC_per_cm2": 30.2, "anions'_mean_travel_against_the_cations_A": 0.548, "effective_charge_of_an_anion_over_that_travel_e": -1.95, "images": {"charge_switched_uC_per_cm2": [0.0, 6.4, 13.1, 20.4, 28.2, 36.3, 49.1, 61.4, 70.7, 81.4, 89.7, 96.5, 102.6], "energy_meV_per_formula_unit": [0.0, 7.8, 26.9, 48.3, 62.2, 66.1, 62.8, 66.5, 69.9, 63.1, 45.6, 28.3, 20.6], "largest_force_left_eV_per_A": 0.04}}, "top": {"r²SCAN+rVV10": {"a_b_c_A": [5.195, 5.038, 5.052], "angles_deg": [88.8, 89.4, 89.1], "volume_per_cation_site_A3": 33.04, "by_element": {"Ca": {"coordination": 6.6, "bond_A": 2.294, "bader_charge_e": 1.58}, "Hf": {"coordination": 6.4, "bond_A": 2.121, "bader_charge_e": 2.73}, "O": {"coordination": 3.3, "bond_A": 2.125, "bader_charge_e": -1.37}}, "mean_anion_shifts_from_fluorite_A": {"tetragonal_along_a": 0.274, "polar_along_c": -0.087, "antipolar_along_c": -0.069}, "mean_stress_in_the_plane_GPa": -3.0}, "gap_eV": {"r²SCAN+rVV10": 4.43, "HSE06": 5.59}}}, "with the layers changing roles": {"motion": "The spacer layers turn polar as the polar ones turn into spacers. Halfway is the Pbcn structure, or the tetragonal one where the antipolar shift vanishes.", "barrier_meV_per_formula_unit": {"r²SCAN+rVV10": 74.1, "r²SCAN": 71.4, "PBEsol": 69.2, "LDA": 70.3, "HSE06": 65.2}, "polarisation_uC_per_cm2": {"r²SCAN+rVV10": 52.2, "r²SCAN": 50.0, "PBEsol": 52.1, "LDA": 54.4}, "steepest_slope_as_a_field_there_and_back_MV_per_cm": {"r²SCAN": [14.2, 12.5], "PBEsol": [13.7, 12.0], "LDA": [13.9, 12.4]}, "reversed_state's_energy_meV_per_formula_unit": {"r²SCAN+rVV10": 22.7, "r²SCAN": 21.7, "PBEsol": 23.0, "LDA": 25.4}, "no_field": "In r²SCAN+rVV10 the band takes another way, or is too irregular for one.", "antipolar_shift_near_halfway_A": {"r²SCAN+rVV10": 0.02, "r²SCAN": 0.03, "PBEsol": 0.02, "LDA": 0.04}, "r²SCAN+rVV10": {"polarisation_normal_to_the_film_uC_per_cm2": 30.8, "anions'_mean_travel_against_the_cations_A": 0.559, "effective_charge_of_an_anion_over_that_travel_e": -1.95, "images": {"charge_switched_uC_per_cm2": [0.0, 5.6, 13.0, 22.9, 37.2, 47.7, 72.7, 68.2, 66.8, 72.4, 85.8, 96.0, 104.5], "energy_meV_per_formula_unit": [0.0, 6.1, 26.4, 53.1, 65.6, 63.5, 74.2, 72.9, 72.1, 74.1, 59.3, 33.5, 22.7], "largest_force_left_eV_per_A": 0.05}}, "top": {"r²SCAN+rVV10": {"a_b_c_A": [5.209, 5.039, 5.057], "angles_deg": [88.7, 89.2, 89.0], "volume_per_cation_site_A3": 33.17, "by_element": {"Ca": {"coordination": 6.4, "bond_A": 2.301, "bader_charge_e": 1.58}, "Hf": {"coordination": 6.3, "bond_A": 2.117, "bader_charge_e": 2.73}, "O": {"coordination": 3.2, "bond_A": 2.121, "bader_charge_e": -1.37}}, "mean_anion_shifts_from_fluorite_A": {"tetragonal_along_a": 0.287, "polar_along_c": -0.097, "antipolar_along_c": 0.096}, "mean_stress_in_the_plane_GPa": -2.7}, "gap_eV": {"r²SCAN+rVV10": 4.44, "HSE06": 5.59}}}, "across the cation planes": {"motion": "The threefold oxygens go on through a plane of cations, by the Pbcm structure. That moves charge the opposite way to the other two routes.", "barrier_meV_per_formula_unit": {"r²SCAN+rVV10": 160.3, "r²SCAN": 172.7, "PBEsol": 160.0, "LDA": 156.2, "HSE06": 186.2}, "polarisation_uC_per_cm2": {"r²SCAN+rVV10": 65.5, "r²SCAN": 66.7, "PBEsol": 65.4, "LDA": 65.3}, "steepest_slope_as_a_field_there_and_back_MV_per_cm": {"r²SCAN+rVV10": [19.7, 18.7], "r²SCAN": [20.2, 19.6], "PBEsol": [20.4, 19.4], "LDA": [21.5, 19.9]}, "reversed_state's_energy_meV_per_formula_unit": {"r²SCAN+rVV10": 0.2, "r²SCAN": 0.3, "PBEsol": 0.2, "LDA": 0.1}, "r²SCAN+rVV10": {"polarisation_normal_to_the_film_uC_per_cm2": 38.6, "anions'_mean_travel_against_the_cations_A": 0.675, "effective_charge_of_an_anion_over_that_travel_e": -2.02, "images": {"charge_switched_uC_per_cm2": [0.0, 6.8, 16.0, 28.8, 44.5, 64.0, 84.9, 101.1, 114.4, 124.0, 131.0], "energy_meV_per_formula_unit": [0.0, 8.6, 37.5, 88.8, 139.1, 160.1, 138.7, 89.6, 38.9, 9.3, 0.2], "largest_force_left_eV_per_A": 0.04}}, "top": {"r²SCAN+rVV10": {"a_b_c_A": [5.236, 4.96, 4.98], "angles_deg": [90.5, 89.7, 89.5], "volume_per_cation_site_A3": 32.33, "by_element": {"Ca": {"coordination": 5.4, "bond_A": 2.273, "bader_charge_e": 1.57}, "Hf": {"coordination": 6.2, "bond_A": 2.111, "bader_charge_e": 2.71}, "O": {"coordination": 3.1, "bond_A": 2.103, "bader_charge_e": -1.36}}, "mean_anion_shifts_from_fluorite_A": {"tetragonal_along_a": 0.362, "polar_along_c": 0.604, "antipolar_along_c": 0.606}, "mean_stress_in_the_plane_GPa": -2.4}, "gap_eV": {"r²SCAN+rVV10": 3.79, "HSE06": 4.88}}}}, "easiest_uniform_route": {"r²SCAN+rVV10": "by the tetragonal structure", "r²SCAN": "by the tetragonal structure", "PBEsol": "by the tetragonal structure", "LDA": "by the tetragonal structure", "HSE06": "by the tetragonal structure"}, "lowest_free_path_found": {"search": "PET-MAD relaxed 14 paths, towards 3 reversed states. The one that was kept, by its r²SCAN+rVV10 top, began as the route across the cation planes, taken by single rows of oxygen. It has 6 high summits in PET-MAD, of which r²SCAN+rVV10 refined 1.", "barrier_meV_per_formula_unit": {"r²SCAN+rVV10": 40.8, "r²SCAN": 40.1, "PBEsol": 37.3, "LDA": 40.2, "HSE06": 38.4}, "PET-MAD": {"deepest_well_on_the_way_under_both_polar_states_meV_per_formula_unit": 15}, "r²SCAN+rVV10": {"barrier_eV_per_cell": 1.31, "barrier_over_the_lowest_uniform_one": 0.58, "rows_of_oxygen_at_the_top": {"under a fifth of the way": 5, "on their way": 3, "over four fifths of the way": 0}}, "top": {"r²SCAN+rVV10": {"a_b_c_A": [5.184, 5.031, 5.102], "angles_deg": [88.3, 89.0, 89.3], "volume_per_cation_site_A3": 33.24, "by_element": {"Ca": {"coordination": 6.1, "bond_A": 2.303, "bader_charge_e": 1.58}, "Hf": {"coordination": 6.6, "bond_A": 2.123, "bader_charge_e": 2.72}, "O": {"coordination": 3.4, "bond_A": 2.123, "bader_charge_e": -1.36}}, "mean_anion_shifts_from_fluorite_A": {"tetragonal_along_a": 0.326, "polar_along_c": 0.403, "antipolar_along_c": 0.404}, "mean_stress_in_the_plane_GPa": -1.0}, "gap_eV": {"r²SCAN+rVV10": 4.19, "HSE06": 5.35}}}, "changes": {"from": "HfO2 with Ca on 3.12% of the cation sites and compensating vacancies on 1.56% of the O sites, as a (111) film at 0% biaxial strain", "the barrier to uniform reversal by the tetragonal structure, in meV per formula unit": {"r²SCAN+rVV10": 3.1, "r²SCAN": -1.7, "PBEsol": 2.6, "LDA": 1.8, "HSE06": -0.6, "methods_agree_on_the_sign": "too close to tell"}, "the barrier to uniform reversal with the layers changing roles, in meV per formula unit": "Not compared, as the two cases' bands pass by different structures halfway.", "the barrier to uniform reversal across the cation planes, in meV per formula unit": {"r²SCAN+rVV10": -6.0, "r²SCAN": -4.6, "PBEsol": -6.6, "LDA": -7.5, "HSE06": -6.8, "methods_agree_on_the_sign": "yes"}, "the barrier on the lowest free path found, in meV per formula unit": {"r²SCAN+rVV10": -12.1, "r²SCAN": -12.4, "PBEsol": -13.1, "LDA": -13.5, "HSE06": -12.6, "methods_agree_on_the_sign": "yes"}, "the polarisation that reverses by the tetragonal structure, in μC/cm²": {"r²SCAN+rVV10": 1.9, "r²SCAN": 1.8, "PBEsol": 1.7, "LDA": 1.7, "methods_agree_on_the_sign": "yes"}, "the polarisation that reverses across the cation planes, in μC/cm²": {"r²SCAN+rVV10": -1.1, "r²SCAN": -1.0, "PBEsol": -0.9, "LDA": -0.8, "methods_agree_on_the_sign": "yes"}}, "r²SCAN+rVV10_structure_at_the_top_by_the_tetragonal_structure": {"cell_A": [[10.389, 0.134, 0.077], [0.023, 10.076, 0.077], [0.023, 0.134, 10.103]], "fractional_positions": {"Ca": "0.0005 0.0032 0.0243", "Hf": "0.0007 0.0028 0.5222; 0.9982 0.2432 0.2675; 0.0067 0.2455 0.7759; 0.9948 0.5043 0.0239; 0.9968 0.4940 0.5132; 0.0001 0.7495 0.2696; 0.0206 0.7314 0.7595; 0.2516 0.0015 0.2699; 0.2603 0.0112 0.7832; 0.2419 0.2502 0.0263; 0.2414 0.2514 0.5247; 0.2530 0.5073 0.2768; 0.2668 0.5093 0.7833; 0.2406 0.7515 0.0295; 0.2493 0.7586 0.5241; 0.4947 0.0067 0.0275; 0.4871 0.0062 0.5249; 0.5009 0.2438 0.2760; 0.5082 0.2550 0.7747; 0.4924 0.5071 0.0301; 0.4882 0.5000 0.5210; 0.5051 0.7458 0.2793; 0.5136 0.7508 0.7725; 0.7565 0.0004 0.2732; 0.7472 0.0162 0.7629; 0.7427 0.2418 0.0268; 0.7498 0.2552 0.5211; 0.7537 0.5009 0.2782; 0.7615 0.5080 0.7755; 0.7398 0.7421 0.0329; 0.7565 0.7561 0.5274", "O": "0.1444 0.1266 0.1549; 0.0983 0.1318 0.4014; 0.1481 0.1110 0.6442; 0.1189 0.1305 0.8930; 0.0856 0.3633 0.1304; 0.1486 0.3782 0.3871; 0.0875 0.3567 0.6284; 0.1635 0.3717 0.8818; 0.1405 0.6143 0.1444; 0.1017 0.6297 0.3979; 0.1545 0.6187 0.6492; 0.1138 0.6184 0.8990; 0.1091 0.8612 0.1505; 0.1529 0.8818 0.3949; 0.0966 0.8598 0.6292; 0.1471 0.8674 0.8814; 0.3928 0.1362 0.1466; 0.3480 0.1286 0.3966; 0.3959 0.1389 0.6475; 0.3603 0.1409 0.8986; 0.3356 0.3942 0.1304; 0.4001 0.3811 0.3849; 0.3374 0.3906 0.6334; 0.4170 0.3973 0.8812; 0.3913 0.6382 0.1499; 0.3506 0.6305 0.3981; 0.4066 0.6370 0.6470; 0.3607 0.6438 0.8985; 0.3445 0.8929 0.1274; 0.4035 0.8801 0.3888; 0.3443 0.8896 0.6372; 0.4187 0.8956 0.8783; 0.6394 0.1097 0.1460; 0.6001 0.1126 0.3948; 0.6423 0.1347 0.6445; 0.6053 0.1205 0.8958; 0.5846 0.3547 0.1273; 0.6500 0.3607 0.3801; 0.5933 0.3785 0.6358; 0.6675 0.3628 0.8784; 0.6385 0.6094 0.1494; 0.6016 0.6129 0.3973; 0.6572 0.6356 0.6522; 0.6098 0.6200 0.8997; 0.5895 0.8571 0.1305; 0.6571 0.8581 0.3819; 0.6019 0.8833 0.6386; 0.6843 0.8682 0.8844; 0.8810 0.1381 0.1537; 0.8487 0.1227 0.4010; 0.8971 0.1336 0.6439; 0.8546 0.1266 0.8894; 0.8341 0.3905 0.1260; 0.8985 0.3770 0.3838; 0.8392 0.3903 0.6297; 0.9155 0.3961 0.8762; 0.8919 0.6278 0.1507; 0.8495 0.6255 0.4002; 0.9068 0.6255 0.6424; 0.8647 0.6543 0.8933; 0.8437 0.8764 0.1310; 0.9037 0.8797 0.3886; 0.8557 0.8808 0.6527"}}, "notes_on_the_results": {"doubts": ["In r²SCAN+rVV10 the band with the layers changing roles turns sharply at its highest image, which thus wasn't climbing when the band ended. So that barrier is only that image's height, and may be no saddle's."]}, "run_times": ["tighter r²SCAN+rVV10 relaxations of the phases in our DFT code, 6 runs (95 atoms): 63 to 139 s each on 8 vCPUs (AMD EPYC, Intel Xeon).", "one route's r²SCAN+rVV10 relaxations and elastic bands in our DFT code, with starts and steps from PET-MAD, 4 runs (95 atoms): 928 to 2,458 s each on 8 vCPUs (Intel Xeon).", "a search for paths with PET-MAD, and its r²SCAN+rVV10 saddles in our DFT code, 2 runs (95 atoms): 1,411 to 1,470 s each on 16 vCPUs (Intel Xeon).", "r²SCAN+rVV10 single points in our DFT code, with a search for lower electronic states and Bader charges (95 atoms): 1,964 s on 8 vCPUs (AMD EPYC).", "the phases, bands and saddle relaxed again in r²SCAN, in our DFT code, with steps from PET-MAD (95 atoms): 6,708 s on 8 vCPUs (Intel Xeon).", "tighter r²SCAN relaxations of the phases in our DFT code (95 atoms): 460 s on 8 vCPUs (AMD EPYC).", "r²SCAN single points in our DFT code, with a search for lower electronic states (95 atoms): 2,130 s on 8 vCPUs (Intel Xeon).", "the phases, bands and saddle relaxed again in PBEsol, in our DFT code, with steps from PET-MAD (95 atoms): 1,758 s on 8 vCPUs (AMD EPYC).", "tighter PBEsol relaxations of the phases in our DFT code (95 atoms): 396 s on 8 vCPUs (Intel Xeon).", "PBEsol single points in our DFT code, with a search for lower electronic states (95 atoms): 342 s on 8 vCPUs (Intel Xeon).", "the phases, bands and saddle relaxed again in LDA, in our DFT code, with steps from PET-MAD (95 atoms): 1,715 s on 8 vCPUs (AMD EPYC).", "tighter LDA relaxations of the phases in our DFT code (95 atoms): 247 s on 8 vCPUs (Intel Xeon).", "LDA single points in our DFT code, with a search for lower electronic states (95 atoms): 411 s on 8 vCPUs (Intel Xeon).", "HSE06 single points in our DFT code, with a search for lower electronic states (95 atoms): 3,422 s on 16 vCPUs (AMD EPYC).", "r²SCAN+rVV10 single points in our DFT code, with a search for lower electronic states and Berry phases (95 atoms): 4,703 s on 8 vCPUs (Intel Xeon).", "r²SCAN single points in our DFT code, with a search for lower electronic states and Berry phases (95 atoms): 3,509 s on 8 vCPUs (Intel Xeon).", "PBEsol single points in our DFT code, with a search for lower electronic states and Berry phases (95 atoms): 1,050 s on 8 vCPUs (Intel Xeon).", "LDA single points in our DFT code, with a search for lower electronic states and Berry phases (95 atoms): 1,037 s on 8 vCPUs (Intel Xeon)."]}